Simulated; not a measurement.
{"formula": "MnFe2", "space_group": "I4/mmm", "property": "plasma frequency and Fermi velocity", "method": {"name": "r²SCAN", "program": "The DFT code and BoltzTraP2 26.3.1", "known_error": "In our tests on 28 metals, its plasma frequencies missed the measured ones by 13% in the median and were mostly too high, most of all in the magnets Fe and FeSn, at 1.7 and 2.6 times the measured."}, "notes": ["BoltzTraP2 interpolated the bands from 270 irreducible k-points. The sums over the Fermi surface are at 300 K, without spin–orbit coupling. The plasma frequency is Drude's, unscreened. All electrons are taken to have one mean free path λ, which isn't calculated. Correlations that make electrons heavier are left out.", "These are the figures of the magnetic order that is given, and can change much with that order.", "The remaining notes are on the crystal's structure and ground state.", "r²SCAN puts the magnetic metals Cr, Fe and Co too low in energy beside many of their compounds, so one that has been made can seem unstable, most of all where that element is among its competing phases.", "r²SCAN can give a metal moments that are too large, or that the real one lacks, and can choose the wrong order.", "r²SCAN's large moments on Mn made several metals' volumes over 5% too large in our tests."], "caution": "The crystal's structure or ground state is in some doubt; see the notes after the results.", "values": {"plasma_frequency_eV": 2.51, "rms_fermi_velocity_1e5_m_per_s": 2.21, "resistivity_times_mean_free_path_1e-16_ohm_m2": 21.6, "lowest_plasma_frequency_eV": 1.37, "highest_plasma_frequency_eV": 2.91, "resistivity_times_mean_free_path_along_best_axis_1e-16_ohm_m2": 15.9, "resistivity_times_mean_free_path_along_worst_axis_1e-16_ohm_m2": 75.4}, "structure": {"cell": {"a": 2.94, "c": 8.5}, "sites": [["Mn", "2a", 0, 0, 0], ["Fe", "4e", 0, 0, 0.3272]], "relaxed_in": "r²SCAN", "starting_structure": "a calculated one from the Alexandria database"}, "ground_state": {"method": "r²SCAN", "program": "dft", "energy_above_hull_meV_per_atom": 101, "magnetic_order": "antiferromagnetic"}, "notes_on_the_results": {"notes": ["The plasma frequency is 2.91 eV in the ab plane and 1.37 along c, with a root mean square of 2.51. On their own k-mesh, these sums have 0.60 states per eV and atom at the Fermi level.", "The resistivity times λ is 15.9 × 10⁻¹⁶ Ω m² in the ab plane and 75.4 along c, with a harmonic mean of 21.6.", "The remaining notes are on the crystal's structure and ground state.", "The crystal's relaxation began in space group Cmcm with 6 atoms in the primitive cell, and ended within 0.03 Å of the higher symmetry of space group I4/mmm.", "Against the structure on which the magnetic orders were first compared, the lowest one's relaxation strains the crystal by up to 3.1% and shifts atoms by up to 0.09 Å."]}, "run_times": {"this_property": ["r²SCAN single point with band energies (6 atoms, 1,152 k-points, bands at 105 k-points, spin-polarised): 25 s on 4 vCPUs (AMD EPYC).", "r²SCAN single point with band energies, 2 runs (6 atoms, 1,152 k-points, spin-polarised): 13 s (bands at 270 k-points) and 18 s (bands at 320 k-points) on 16 vCPUs (AMD EPYC).", "BoltzTraP2, band interpolation and Boltzmann transport, 2 runs (6 atoms, 12 bands): 7 s (270 irreducible k-points) and 8 s (105 irreducible k-points) on 4 vCPUs (AMD EPYC).", "Together these used 11 vCPU-minutes."]}}